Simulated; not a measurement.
{"defect": "interstitial H", "place": "1.8 Å from the electrode's outer plane at interface 2", "stack": "orthorhombic Hf₀.₅Zr₀.₅O₂ between TiN(111) electrodes", "series": ["Interstitial H, in a stack of orthorhombic Hf₀.₅Zr₀.₅O₂ between TiN(111) electrodes, by its depth", "Interstitials at interface 2, in a stack of orthorhombic Hf₀.₅Zr₀.₅O₂ between TiN(111) electrodes, by the element", "Interstitial H at the interface, for orthorhombic Hf₀.₅Zr₀.₅O₂ between electrodes, by the electrode"], "model": "The clean cell has 356 atoms and an area of 160 Å², with sides of 15.2 and 10.5 Å. It repeats the electrode and the oxide with no vacuum, so it's a shorted capacitor with two interfaces, whose outer planes of metal are 17.9 Å apart. The electrode is 7 atomic planes of rock-salt TiN(111), ending in Ti. It's strained by +1.6% and +1.3% in the plane, to fit the oxide, which has r²SCAN's lattice. The oxide has its exact formula, with no further oxygen for the electrode. Its interior is polarised across the layers, from interface 2 towards interface 1, and its planes of Hf and Zr alternate. From interface 1 to 2, its planes of 12 cations have 12, 24, 24, 24, 24, 24 and 12 O atoms before, between and after them. The learned potential PET-MAD annealed its faces from 2200 K, with springs that kept the electrode whole and the layers from mixing. r²SCAN took the lowest of 3 such stacks, tried 28 local disturbances on it (none of the last round lowered it by over 0.06 eV), and relaxed its atoms and period. It is one model, and a real interface has many structures.", "method": "Plane-wave PAW DFT, with waves that fade out about a cutoff of 510 eV and end at 561, a shifted 2×2×1 k-mesh and 0.2 eV of Gaussian smearing, extrapolated to none. The meta-GGA r²SCAN relaxed all the atoms. The screened hybrid HSE06, the meta-GGA LAK and the GGA PBEsol are single points on its structures. Each functional's last run had a search for lower electronic states, and a free spin unless a note says otherwise. A hybrid gives the oxide the widest gap of these, and is the least suited to the metal. The learned potential PET-MAD tried it in 14 voids of this region, and relaxed 26 more starts around the best. r²SCAN relaxed 5 of the resulting forms. Before r²SCAN's lowest form was chosen, another learned potential relaxed 64 distortions of the best so far, and r²SCAN relaxed 3 of the new forms that it gave. The lattice is the clean stack's. Every formation energy includes r²SCAN's step to a 4×4×1 mesh, which is +0.00 eV. The oxide's band edges are its bulk's in the same functional, lined up by the potential at its inner atoms. The cell is neutral, so any charge on the defect comes from the electrodes, whose Fermi level sets it. Every value is for this cell's 6.3 × 10¹³ defects per cm², with no correction to a lone defect. Inside the oxide that density favours smaller charges, lowers a positive defect's levels and raises a negative one's. No value has vibrations or temperature.", "known_errors": "Against 10 measured barriers for electrons, in stacks with stoichiometric interfaces, HSE06 was 1.34 eV off on average (42% of their size), mostly too low. That failed our check, as it did no better between like cases than predicting no change. Against 8 measured barriers for electrons, in stacks with oxidised interfaces, HSE06 was 0.80 eV off on average (25% of their size), mostly too low. That failed our check, as it did no better between like cases than predicting no change. A defect's shift of the barrier had the measured sign in 9 of 9 cases in HSE06, as a median over sites, though 7 of those medians were under 0.1 eV. No formation energy or size of a shift was checked. Where this model's barriers differ from a real gate's, a defect inside the oxide can take another charge there, and its energy differs by about its charge times that. In r²SCAN, doubling the cell's area (at one k-point) lowered the formation energies of charged defects inside the oxide by 0.07 to 0.21 eV in HfO₂ (four cases, averaging 3.5% of their mean size) and by 0.4 to 0.5 eV in SiO₂ (three, 23%). It moved two in amorphous Al₂O₃ by −0.1 and +0.7 eV, the second of which had rebuilt the small cell's glass, and two at an interface by up to 0.06 eV. A harder search, from other random starts, agreed within 0.02 eV in 22 of 23 sampled cases, and lowered one O vacancy in a glass by 1.4 eV (23%). Both used only PET-MAD. Further starts from another learned potential lowered 5 of 50 cases by over 0.1 eV, by a median of 0.4 eV (19%) and up to 4.8, and the method says whether this case had those. No search annealed, so a lower form can still be missed, above all in a glass.", "notes": ["In HSE06, LAK, r²SCAN and PBEsol the oxide's inner atoms hold a little charge at the Fermi level, in the tails of the electrode's states or in states of their own.", "With a free spin HSE06 makes a false magnet of this electrode (0.10 μB on its average atom), so its values here have no spin.", "In LAK the spins of far atoms differ from the clean stack's, which adds noise to that energy."], "conventions": "A formation energy exchanges atoms with H₂ molecules. Edges and peaks count from the Fermi level, and the near atoms' places from the defect, with z rising through the oxide from interface 1 to 2. The barrier runs from the Fermi level to the oxide's conduction edge. The bands' shift fades towards a far electrode because the two are shorted. The barrier's shift follows that of the bands back to the nearer interface, and a positive one raises the electrode's effective work function. A peak is one in the density of Kohn–Sham states on the oxide's atoms near the defect, between −5 and +2.8 eV, and isn't a charge transition level. An orbital of both spins that lay wholly on those atoms would count as two states.", "formation_energy_eV": {"HSE06": -0.78, "LAK": -0.68, "r²SCAN": -0.73, "PBEsol": -0.74}, "electron_barrier_of_the_clean_interface_eV": {"HSE06": 0.77, "LAK": 0.54, "r²SCAN": 0.55, "PBEsol": 0.43}, "shift_of_that_barrier_eV": {"HSE06": 0.06, "LAK": 0.04, "r²SCAN": 0.05, "PBEsol": 0.04}, "agreement_of_the_functionals": {"formation_energy": "the same sign in all, with a spread of 0.10 eV, or 14% of its mean size", "shift_of_the_barrier": "the same sign in all, with a spread of 0.02 eV"}, "relaxed_structure": {"r²SCAN": {"bonds_angstrom": {"H357": {"Ti17": 1.79, "Hf339": 2.0, "Hf337": 2.24}}, "largest_move_of_a_host_atom_angstrom": {"within 5 Å": 0.16, "beyond": 0.07}, "near_atoms_angstrom": {"H357": [0.0, 0.0, 0.0], "Ti17": [0.43, -0.06, 1.74], "Hf339": [1.67, 0.67, -0.89], "O325": [0.66, -0.92, -1.92], "Hf337": [-0.84, -1.83, -0.97], "O326": [0.15, 1.68, -1.84], "O355": [2.38, -0.95, 0.37], "O316": [-1.99, -0.35, -2.05], "N35": [-1.06, 0.86, 2.84], "Ti13": [-2.65, 0.0, 1.78], "Ti14": [-1.04, 2.66, 1.83], "N38": [0.46, -1.77, 2.89], "Ti16": [-1.11, -2.67, 1.85], "Hf338": [-0.89, 3.27, -1.05], "N39": [1.96, 0.85, 2.89], "Hf335": [-3.43, 0.69, -0.94], "Zr302": [-0.91, 0.92, -3.47]}}}, "other_minima_without_the_electronic_search": {"r²SCAN": [{"eV_higher": 0.06, "bonded_to": "three Ti and one Hf", "spin_in_the_oxide_muB": 0.3}, {"eV_higher": 0.1, "bonded_to": "three Ti and one Hf", "spin_in_the_oxide_muB": 0.3}, {"eV_higher": 0.14, "bonded_to": "three Ti and one Hf"}]}, "electrons": {"HSE06": {"oxide_edges_nearest_the_defect_in_the_clean_stack_eV": {"valence": -4.8, "conduction": 0.77}, "those_edges_as_the_layer_of_defects_shifts_them_eV": {"valence": -4.76, "conduction": 0.8}, "peaks_that_it_adds_in_that_gap": "none found", "bader_electrons_gained_by_the_electrode": -0.13, "bader_charges": {"H357": -0.67, "Ti17": 1.49, "Hf339": 2.34, "Hf337": 2.02}, "their_changes_from_the_clean_stack": {"Ti17": 0.16, "Hf339": 0.11, "Hf337": 0.11}, "shift_of_the_oxide's_bands_eV_by_distance_from_that_interface": {"4 Å": 0.03, "6 Å": 0.04, "9 Å": 0.03, "11 Å": 0.02, "14 Å": 0.01}}, "LAK": {"oxide_edges_nearest_the_defect_in_the_clean_stack_eV": {"valence": -4.04, "conduction": 0.54}, "those_edges_as_the_layer_of_defects_shifts_them_eV": {"valence": -4.02, "conduction": 0.56}, "peaks_that_it_adds_in_that_gap": "none found", "bader_electrons_gained_by_the_electrode": -0.15, "bader_charges": {"H357": -0.7, "Ti17": 1.54, "Hf339": 2.32, "Hf337": 1.98}, "their_changes_from_the_clean_stack": {"Ti17": 0.17, "Hf339": 0.13, "Hf337": 0.12}, "spin_on_the_near_atoms_muB": 0.97, "shift_of_the_oxide's_bands_eV_by_distance_from_that_interface": {"4 Å": 0.02, "6 Å": 0.03, "9 Å": 0.02, "11 Å": 0.01, "14 Å": 0.01}}, "r²SCAN": {"oxide_edges_nearest_the_defect_in_the_clean_stack_eV": {"valence": -3.9, "conduction": 0.55}, "those_edges_as_the_layer_of_defects_shifts_them_eV": {"valence": -3.88, "conduction": 0.57}, "peaks_that_it_adds_in_that_gap": "none found", "bader_electrons_gained_by_the_electrode": -0.16, "bader_charges": {"H357": -0.66, "Ti17": 1.47, "Hf339": 2.29, "Hf337": 1.96}, "their_changes_from_the_clean_stack": {"Ti17": 0.16, "Hf339": 0.11, "Hf337": 0.1}, "spin_on_the_near_atoms_muB": 0.45, "shift_of_the_oxide's_bands_eV_by_distance_from_that_interface": {"4 Å": 0.02, "6 Å": 0.03, "9 Å": 0.02, "11 Å": 0.02, "14 Å": 0.0}}, "PBEsol": {"oxide_edges_nearest_the_defect_in_the_clean_stack_eV": {"valence": -3.45, "conduction": 0.43}, "those_edges_as_the_layer_of_defects_shifts_them_eV": {"valence": -3.43, "conduction": 0.45}, "peaks_that_it_adds_in_that_gap": "none found", "bader_electrons_gained_by_the_electrode": -0.17, "bader_charges": {"H357": -0.62, "Ti17": 1.36, "Hf339": 2.2, "Hf337": 1.9}, "their_changes_from_the_clean_stack": {"Ti17": 0.15, "Hf339": 0.09, "Hf337": 0.07}, "spin_on_the_near_atoms_muB": 0.0, "shift_of_the_oxide's_bands_eV_by_distance_from_that_interface": {"4 Å": 0.02, "6 Å": 0.03, "9 Å": 0.02, "11 Å": 0.01, "14 Å": 0.0}}}, "run_times": ["survey of an interstitial's places with the learned potential PET-MAD (357 atoms): 124 s on 16 vCPUs (Intel Xeon).", "search of the defect's forms with the learned potential PET-MAD (357 atoms): 503 s on 16 vCPUs (AMD EPYC).", "relaxation with r²SCAN (356 atoms): 15 s on one H200.", "single point with r²SCAN (356 atoms): 3,447 s on 32 vCPUs (AMD EPYC).", "relaxation with r²SCAN, 5 runs (357 atoms): 1,954 to 4,272 s each on 32 vCPUs (AMD EPYC 9755, Intel Xeon).", "relaxations with a learned potential, and not DFT (357 atoms): 13 s on one shared H100.", "relaxation with r²SCAN, 3 runs (357 atoms): 63 to 72 s each on one H100.", "single point with r²SCAN, 2 runs (357 atoms): 82 to 120 s each on one H100.", "single point with r²SCAN (356 atoms): 243 s on one H200.", "single point with HSE06, 2 runs (356 atoms): 126 to 2,699 s each on one H200.", "single point with HSE06 (357 atoms): 138 s on one H100.", "single point with LAK (356 atoms): 6,548 s on 32 vCPUs (AMD EPYC).", "single point with LAK (357 atoms): 185 s on one H100.", "single point with PBEsol (356 atoms): 561 s on 32 vCPUs (AMD EPYC).", "single point with PBEsol (357 atoms): 47 s on one H100."]}